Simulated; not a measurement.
{"formula": "Sr2Sb2O2S3", "space_group": "C2/m", "property": "surface energy and band edges", "of": {"face": "(2 0 -1)", "termination": "S, with Sb at 1.23 Å beneath it as cut"}, "method": {"name": "r²SCAN on a slab, with HSE06 for the band edges that are marked so", "program": "dft", "known_error": "In our tests on ten faces, ionisation energies were on average 0.4 eV off in HSE06 and 0.8 in r²SCAN, and up to 1.1 and 1.7 too low (MgO), and seven faces' affinities 0.3 and 0.4 eV off on average, and up to 0.9 and 1.2; the surface energy is untested."}, "notes": ["The cut breaks 13.0 Sr–S (3.23 Å) bonds per nm², for the two new faces together.", "The slab is bare and stoichiometric. A learned potential (PET-OMat) chose its cut and starting positions, from which r²SCAN relaxed it, with its middle held. A reconstruction may have been missed.", "The values leave out spin–orbit coupling.", "The remaining notes are on the crystal's structure and ground state.", "The gap in r²SCAN is typically 20 to 30% too narrow, by our tests."], "values": {"surface_energy_J_per_m2": 0.34, "ionisation_energy_eV": 4.52, "electron_affinity_eV": 3.19, "ionisation_energy_hse06_eV": 4.71, "electron_affinity_hse06_eV": 3.07, "gap_at_face_eV": 1.34, "tensile_surface_stress_averaged_over_directions_N_per_m": 0.1, "outer_atoms_move_out_from_slab_middle_A": {"S": -0.08}}, "structure": {"cell": {"a": 13.006, "b": 3.904, "c": 9.479, "beta": 124.6}, "sites": [["Sr", "4i", 0.0933, 0, 0.3881], ["Sb", "4i", 0.3079, 0, 0.8576], ["O", "4i", 0.3151, 0, 0.6581], ["S", "2a", 0, 0, 0], ["S", "4i", 0.3661, 0, 0.2988]], "relaxed_in": "r²SCAN", "starting_structure": "a calculated one, made by putting other elements into a structure from the Materials Project or the Crystallography Open Database and relaxing it with the learned potential PET-OMat", "slab": {"atoms": 27, "thickness_A": 19.3, "surface_cell": {"a": 3.9, "b": 8.12, "gamma": 76.1}}}, "ground_state": {"method": "r²SCAN", "program": "dft", "energy_above_hull_meV_per_atom": 5, "magnetic_order": "none"}, "run_times": {"this_property": ["The learned potential PET-OMat, first guess at the structure, which DFT may not use (9 atoms): 12 s on 4 vCPUs (AMD EPYC).", "The learned potential PET-OMat, screening and relaxations of candidate slabs, 3 runs (at most 128 atoms): from 58 s (1 face) to 4.8 min (14 faces) on 16 vCPUs (AMD EPYC), summing to 7.2 min.", "r²SCAN relaxation in a fixed cell, 9 runs (cell with vacuum): from 11 s (18 atoms, 10 k-points, 7 steps) to 2.4 min (81 atoms, 16 k-points, 5 steps) on 16 vCPUs, summing to 9.0 min.", "r²SCAN single point, 7 runs: from 9 s (9 atoms, 72 k-points) to 47 s (36 atoms, 4 k-points, cell with vacuum) on 4 vCPUs (Intel Xeon), summing to 2.9 min.", "r²SCAN single point, 9 runs: from 19 s (27 atoms, 18 k-points, cell with vacuum) to 3.6 min (81 atoms, 30 k-points, cell with vacuum) on 16 vCPUs, summing to 8.0 min.", "r²SCAN single point with band energies, 4 runs (cell with vacuum): from 46 s (27 atoms, 18 k-points, bands at 32 k-points) to 4.0 min (81 atoms, 30 k-points, bands at 14 k-points) on 16 vCPUs (Intel Xeon), summing to 8.5 min.", "r²SCAN single point with band energies, 2 runs (9 atoms, bands at 1 k-point): 10 s (54 k-points) and 12 s (81 k-points) on 4 vCPUs (Intel Xeon).", "HSE06 single point with band energies (9 atoms, 81 k-points, bands at 3 k-points): 10 s on 16 vCPUs (AMD EPYC).", "HSE06 single point, 3 runs (cell with vacuum): from 40 s (18 atoms, 8 k-points) to 3.9 min (54 atoms, 6 k-points) on 16 vCPUs (Intel Xeon), summing to 5.5 min.", "Together these used 10 vCPU-hours.", "These runs were for 4 cuts of its faces together."]}}